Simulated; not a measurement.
{"formula": "Ti4Ge3Si", "space_group": "P2_1/m", "property": "plasma frequency and Fermi velocity", "method": {"name": "r²SCAN", "program": "The DFT code and BoltzTraP2 26.3.1", "known_error": "In our tests on 28 metals, its plasma frequencies missed the measured ones by 13% in the median and were mostly too high, most of all in the magnets Fe and FeSn, at 1.7 and 2.6 times the measured."}, "notes": ["BoltzTraP2 interpolated the bands from 4572 irreducible k-points. The sums over the Fermi surface are at 300 K, without spin–orbit coupling. The plasma frequency is Drude's, unscreened. All electrons are taken to have one mean free path λ, which isn't calculated. Correlations that make electrons heavier are left out."], "structure": {"cell": {"a": 5.078, "b": 3.701, "c": 13.306, "beta": 90.22}, "sites": [["Ti", "2e", 0.1244, 0.25, 0.3367], ["Ti", "2e", 0.1334, 0.25, 0.8349], ["Ti", "2e", 0.3629, 0.25, 0.5926], ["Ti", "2e", 0.3672, 0.25, 0.0892], ["Ge", "2e", 0.6518, 0.25, 0.7735], ["Ge", "2e", 0.8376, 0.25, 0.5248], ["Ge", "2e", 0.8414, 0.25, 0.0261], ["Si", "2e", 0.6491, 0.25, 0.2731]], "relaxed_in": "r²SCAN", "starting_structure": "an ordered model of a disordered alloy, made by putting other elements into a structure from the Materials Project or the Crystallography Open Database and relaxing it with the learned potential PET-OMat"}, "values": {"plasma_frequency_eV": 2.04, "rms_fermi_velocity_1e5_m_per_s": 3.4, "resistivity_times_mean_free_path_1e-16_ohm_m2": 42.3, "lowest_plasma_frequency_eV": 2.0, "highest_plasma_frequency_eV": 2.07, "resistivity_times_mean_free_path_along_best_axis_1e-16_ohm_m2": 40.9, "resistivity_times_mean_free_path_along_worst_axis_1e-16_ohm_m2": 43.2}, "ground_state": {"method": "r²SCAN", "program": "dft", "energy_above_hull_meV_per_atom": 32, "magnetic_order": "none"}, "notes_on_the_results": {"notes": ["The plasma frequency is 2.07 eV at 4° from the normal to the bc plane, 2.04 along b and 2.00 at 4° from c, with a root mean square of 2.04.", "The resistivity times λ is 40.9 × 10⁻¹⁶ Ω m² along b, 42.8 at 42° from the normal to the bc plane and 43.2 at 42° from c, with a harmonic mean of 42.3."]}, "run_times": {"this_property": ["r²SCAN single point with band energies, 13 runs (16 atoms, 168 k-points): from 13 s (bands at 95 k-points) to 77 s (bands at 1,143 k-points) on 16 vCPUs, summing to 8.8 min.", "BoltzTraP2, band interpolation and Boltzmann transport, 4 runs (16 atoms, 10 bands): from 4 s (95 irreducible k-points) to 18 s (1,650 irreducible k-points) on 4 vCPUs (AMD EPYC), summing to 30 s.", "BoltzTraP2, band interpolation and Boltzmann transport (16 atoms, 10 bands, 4,572 irreducible k-points): 43 s on 32 vCPUs (AMD EPYC).", "Together these used 2.8 vCPU-hours."]}}